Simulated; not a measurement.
{"formula": "CoCl2·6H2O", "space_group": "C2/m", "property": "magnetic ground state among collinear orders", "method": {"name": "r²SCAN+U+rVV10 (U = 2.3 eV on Co)", "program": "dft", "known_error": "On oxides and halides with a U in our tests, it told rightly whether a magnet has a net moment or is an antiferromagnet in 158 of 184, missed measured ordered moments by 0.3 μB on average, and gave an order to 10 of 11 that really have none. Its competing phases and elements may have used any of our builds. Put on one zero, their energies agreed within 0.13 meV per atom in nine of ten, but about one magnetic run in fifty ended in another state."}, "notes": ["The moments are spins alone, and a site's is that within a sphere whose radius is about 0.4 of its atom's shortest bond.", "In our tests on oxides, the gap in r²SCAN with a U missed measured ones by 0.5 eV on average, and was about as often too wide as too narrow."], "caution": "Some of these results are doubtful; see the notes after them.", "values": {"magnetic_order": "antiferromagnetic", "kind_of_order_is_decided_in_this_method": true, "net_moment_μB_per_formula_unit": 0.0, "site_moments_μB": {"Co": [2.62, -2.62]}, "list_of_orders": [{"order": "the ground state's order (spins opposed in all of the Co–Co pairs at 6.23 Å and all at 6.43 Å)", "energy_meV_per_magnetic_atom": -1.5}, {"order": "spins opposed in all of the Co–Co pairs at 6.23 Å and none at 6.43 Å", "energy_meV_per_magnetic_atom": -1.4}, {"order": "spins opposed in half of the Co–Co pairs at 6.23 Å and none at 6.43 Å", "energy_meV_per_magnetic_atom": -0.8}, {"order": "spins opposed in half of the Co–Co pairs at 6.23 Å and all at 6.43 Å", "energy_meV_per_magnetic_atom": -0.7}, {"order": "parallel spins", "energy_meV_per_magnetic_atom": 0}]}, "structure": {"cell": {"a": 10.326, "b": 6.977, "c": 6.429, "beta": 123.36}, "sites": [["Co", "2a", 0, 0, 0], ["O", "4i", 0.2885, 0, 0.7079], ["O", "8j", 0.0341, 0.2044, 0.2607], ["H", "4i", 0.1857, 0, 0.555], ["H", "4i", 0.274, 0, 0.8465], ["H", "8j", 0.0561, 0.2687, 0.7592], ["H", "8j", 0.1056, 0.3088, 0.2831], ["Cl", "4i", 0.2798, 0, 0.1808]], "relaxed_in": "r²SCAN+U+rVV10 (U = 2.3 eV on Co)", "starting_structure": "a calculated one from the Materials Project"}, "ground_state": {"method": "r²SCAN+U+rVV10", "program": "dft", "energy_above_hull_meV_per_atom": 0}, "notes_on_the_results": {"notes": ["By their coarse meshes of k-points, the list's energies can be several meV off.", "Spins are opposed in all of the Co–Co pairs at 6.23 Å and in all at 6.43 Å. With its spins parallel, the net moment is 3.00 μB per formula unit, which counts the spin outside the spheres too.", "This is the lowest state found from seven collinear starts. The list's distances and energies, per Co, are from rougher runs with fewer k-points, on the structure relaxed from parallel spins. With the full k-points, and relaxed only where that promised a gain, this state lies 1.5 meV per Co below parallel spins. Relaxing this order promised next to no gain, so its structure is the one to which the parallel start relaxed. The list leaves out further states, from −0.1 up.", "The electrons with a U may settle in several states, and this is the lowest that a search found in this cell."]}}